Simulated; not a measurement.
{"formula": "PtSb2", "space_group": "Pa-3", "property": "relaxed structure and ground state", "method": {"name": "r²SCAN+D4", "program": "dft", "in_general": "The crystal is relaxed with density functional theory in a plane-wave PAW code, using r²SCAN+D4, with spin. That is r²SCAN, a meta-GGA functional, with the D4 correction for dispersion forces. DFT starts from a learned potential's guess (PET-MAD or PET-OMat) where that lies near the starting structure, and from the starting structure too where the guess goes far. A few collinear magnetic orders are tried wherever a moment survives, and the relaxation keeps the starting symmetry unless such an order lowers it. All this is at 0 K, for perfectly ordered crystals, without zero-point energy, spin–orbit coupling or a Hubbard U. D4 adds an attraction between pairs of atoms, whose strength goes by their elements, their numbers of neighbours and their estimated charges, and a term for triples. For many elements the pairs' strength can change abruptly with the number of neighbours, which put steps of up to 40 meV per atom in the energies of their measured crystals as we scaled the cells. Such steps turned up with Be, Na, Mg, K, Ca, Cr, Mn, Fe, Co, Ni, Rb, Sr, Tc, Ru, Pd, In, Sn, Cs, Ba, Eu, Re, Os, Tl and Pb, though seldom with some of them. Smaller ones, of up to about 7 meV per atom, also turned up with some of the other elements, most often Mo and W."}, "values": {"volume_Å3_per_atom": 22.69, "density_g_per_cm3": 10.7, "formation_energy_eV_per_atom": -0.538, "band_gap_eV": 0.0, "magnetic_order": "none"}, "structure": {"cell": {"a": 6.481}, "sites": [["Pt", "4a", 0, 0, 0], ["Sb", "8c", 0.3754, 0.3754, 0.3754]], "relaxed_in": "r²SCAN+D4", "starting_structure": "a measured one from the Crystallography Open Database", "before_relaxation": {"space_group": "Pa-3", "cell": {"a": 6.442}, "sites": [["Pt", "4a", 0, 0, 0], ["Sb", "8c", 0.3753, 0.3753, 0.3753]]}}, "measured": ["Measured at an unlisted temperature: a = 6.442 Å (Zeitschrift für anorganische und allgemeine Chemie, 1994; COD 9012348). The relaxed volume is 1.8% larger. In the measured cell, the relaxed fractional coordinates put every atom within 0.01 Å of its measured place."], "notes_on_the_results": {"notes": ["Relaxed PtSb₂: space group Pa-3, 12 atoms in the primitive cell, 22.69 Å³ per atom, 10.70 g/cm³", "Neighbours: Pt has 6 Sb at 2.69 Å [octahedron, angles 85 to 95°]. Sb has 3 Pt at 2.69 Å and 1 Sb at 2.80 Å.", "Formation energy: −0.538 eV per atom, from fcc Pt (space group Fm-3m) and rhombohedral Sb (space group R-3m).", "Magnetism: no moments. No lower state came from starting with parallel spins.", "Band gap (r²SCAN+D4): none, or under 0.05 eV, as the valence and conduction bands touch or nearly do. They are at most 0.01 eV apart, and the search goes no further. The density of states at the Fermi level, averaged over about 0.1 eV, is 0.04 per eV per atom."]}, "run_times": {"this_calculation": ["r²SCAN+D4 single point, 5 runs (12 atoms): from 13 s (128 k-points, light settings) to 81 s (128 k-points, spin-polarised, light settings) on 4 vCPUs (Intel Xeon), summing to 2.9 min.", "r²SCAN+D4 relaxation, 2 runs (12 atoms): 40 s (5×5×5 k-mesh, 5 steps) and 42 s (128 k-points, 4 steps) on 4 vCPUs (Intel Xeon).", "r²SCAN+D4 single point with band energies, 2 runs (12 atoms, 250 k-points): 20 s (bands at 59 k-points) and 20 s (bands at 165 k-points) on 16 vCPUs (Intel Xeon).", "r²SCAN+D4 single point with band energies, 2 runs (12 atoms, 250 k-points): 14 s (bands at 17 k-points) and 19 s (bands at 37 k-points) on 4 vCPUs (Intel Xeon).", "Together these used 30 vCPU-minutes."]}}